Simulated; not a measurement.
{"formula": "InTe", "space_group": "Fm-3m", "property": "phonon-limited electrical resistivity", "method": {"name": "Harmonic phonons and their coupling to the electrons by linear response in PBEsol, with spin–orbit coupling, and then the Boltzmann equation, whose result our own script scales to the converged plasma energy", "program": "dft", "known_error": "In our tests on 16 heavy metals it gave 0.6 to 1.3 times the measured resistivities, and typically 0.85 times."}, "notes": ["The mesh of phonons stands for a supercell 17 Å wide. The electrons' smearing of 0.4 eV, with which the phonons were calculated, can hide a weak charge-density wave. For the sums over the Fermi surface, the phonons and their coupling were interpolated onto a much denser mesh.", "The wire is a square one along an edge of the cubic cell, whose walls scatter every electron diffusely. Wires in other directions may differ: in our two tests on cubic metals, they gave up to 7% more in NiAl, and about twice as much in ReO₃.", "In our tests on 19 superconductors, which were without spin–orbit coupling, λ in PBEsol missed the value inferred from experiment by a factor of 1.4 on average.", "It's in PBEsol since the DFT code's linear response in r²SCAN doesn't take spin–orbit coupling.", "The remaining notes are on the crystal's structure and ground state.", "The measured crystal that matches it was made under high pressure, and may be only metastable at normal pressure.", "A real form can lie above another if it is made at high pressure or temperature. DFT can also misrank two forms, as r²SCAN puts rutile above anatase, and hcp Co above bcc."], "caution": "Some of these results are doubtful; see the notes after them.", "structure": {"cell": {"a": 6.19}, "sites": [["In", "4a", 0, 0, 0], ["Te", "4b", 0.5, 0.5, 0.5]], "relaxed_in": "r²SCAN+rVV10", "starting_structure": "a measured one from the Crystallography Open Database"}, "values": {"resistivity_300K_microohm_cm": 19, "resistivity_rise_300K_percent_per_K": 0.34, "resistivity_77K_microohm_cm": 4.1, "resistivity_of_8nm_wire_along_best_of_three_axes_300K_microohm_cm": 28, "current_weighted_mean_free_path_300K_nm": 6.4, "drude_lifetime_300K_fs": 5.6, "electronic_thermal_conductivity_by_wiedemann_franz_300K_W_per_m_K": 39, "plasma_energy_eV": 6.8, "root_mean_square_fermi_speed_1e6_m_per_s": 1.11, "states_of_both_spins_at_fermi_level_per_eV_per_atom": 0.43, "electron_phonon_coupling_lambda": 0.64, "transport_electron_phonon_coupling": 0.74, "phonon_energy_below_which_half_of_the_transport_coupling_lies_meV": 9.5, "phonon_energy_below_which_half_of_the_resistivity_at_77K_lies_meV": 8.7}, "measured": ["Measured: electron–phonon coupling constant 0.63 (cubic rocksalt, by McMillan's formula, specific heat with McMillan formula)."], "ground_state": {"method": "r²SCAN+rVV10", "program": "dft", "energy_above_hull_meV_per_atom": 48, "magnetic_order": "none"}, "notes_on_the_results": {"notes": ["The values aren't for the structure given, but for the one to which it relaxes again in PBEsol without dispersion forces or spin–orbit coupling, where its volume is 1.4% smaller.", "In μΩ cm, the resistivity is 1207 times the transport coupling, λ_tr, over the square of the plasma energy in eV, times 0.99 for how fully 300 K excites the phonons, and times 0.99 for the rest: the current favours the states that scatter least, and the bands change within kT of the Fermi level. The rise with temperature and the value at 77 K are by Ziman's formula, which at 77 K lay 10 to 80% above the full Boltzmann equation in our tests.", "The mean free path isn't scaled to the converged plasma energy, and its convergence with the mesh for the Fermi surface wasn't checked. With an eighth of the points on the mesh for the Fermi surface, the resistivity comes out 3% higher, and the wire's differs by 4%. The full mesh's density of states is within 3% of the converged one. There were 2 runs, in which the phonons' mesh, the k-points and the Fermi surface's mesh stood for supercells of the following widths. At 13, 39 and 96 Å, the softest phonons depended much on their interpolation, and λ was 0.66. The run at 17, 35 and 113 Å gave this result.", "The remaining notes are on the crystal's structure and ground state.", "The crystal lies 48 meV per atom above another structure of this formula, one built by analogy with a form of InSe, in space group R3m."]}, "run_times": {"this_property": ["PBEsol single point (2 atoms, 6×6×6 k-mesh): 4 s on 4 vCPUs (AMD EPYC).", "PBEsol relaxation, 2 runs (2 atoms, 4 steps): 6 s (12×12×12 k-mesh) and 7 s (15×15×15 k-mesh) on 4 vCPUs (AMD EPYC).", "PBEsol+SOC DFPT electron–phonon coupling with its ground state, Boltzmann resistivity and Eliashberg equations (2 atoms, 9×9×9 k-mesh, 3×3×3 q-mesh, 22×22×22 fine k- and q-mesh): 5.3 min on 16 vCPUs (AMD EPYC).", "PBEsol+SOC DFPT electron–phonon coupling with its ground state, Boltzmann resistivity and Eliashberg equations (2 atoms, 8×8×8 k-mesh, 4×4×4 q-mesh, 26×26×26 fine k- and q-mesh): 6.8 min on 60 vCPUs (Intel Xeon).", "Together these used 8.3 vCPU-hours."]}}